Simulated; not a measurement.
{"material": "amorphous Co₆₅Fe₂₅B₁₀", "nominal_atomic_percent": {"B": 10.0, "Co": 65.0, "Fe": 25.0}, "how_its_cells_were_made": "The learned potential PET-OMat-S 1.0 cooled 4 melts of about 100 atoms (starting temperature 2500 to 2800 K) at 70 to 680 K/ps, with its pressure corrected to DFT's, to 45% of their starting temperature, and then to 300 K in a few ps. VASP, in r²SCAN at one k-point, with collinear spin from a ferromagnetic start, then relaxed each glass's atoms and volume at 0 K. So fast a quench leaves more disorder than a real glass has, and the composition may really crystallise or unmix.", "cell": "Number 3 of 4. One cell's values scatter about the glass's.", "atoms_in_the_cell": {"B": 10, "Co": 64, "Fe": 25}, "structure": {"method": "A learned potential's quench, relaxed in r²SCAN by VASP.", "cubic_cell_side_angstrom": 10.19, "positions_angstrom": {"B": [[0.03, 9.21, 5.81], [1.97, 0.9, 2.71], [2.18, 4.43, 3.73], [9.46, 0.98, 8.26], [8.83, 9.89, 1.87], [0.48, 2.93, 1.16], [3.56, 2.97, 9.44], [7.5, 9.95, 5.0], [0.91, 8.69, 9.84], [4.87, 8.94, 3.49]], "Co": [[7.14, 1.96, 5.32], [5.2, 1.84, 0.66], [2.94, 6.81, 7.0], [9.52, 4.55, 0.79], [0.4, 0.1, 4.09], [9.67, 9.97, 10.11], [8.41, 3.09, 7.07], [5.86, 0.47, 4.07], [3.87, 5.36, 3.14], [0.14, 1.03, 1.78], [7.96, 4.07, 4.95], [8.35, 0.85, 3.5], [1.44, 3.54, 9.54], [4.05, 9.83, 5.04], [4.32, 9.08, 0.45], [0.02, 4.77, 3.74], [6.53, 8.01, 7.64], [0.34, 8.66, 1.95], [5.65, 3.5, 4.24], [4.33, 7.36, 8.88], [9.4, 2.29, 9.84], [10.01, 5.31, 8.53], [0.04, 7.0, 6.55], [2.48, 1.18, 4.65], [4.12, 7.68, 2.25], [6.5, 2.09, 2.61], [3.66, 4.15, 0.79], [9.75, 2.44, 4.97], [8.39, 6.46, 4.65], [2.43, 5.64, 9.55], [5.65, 4.27, 1.98], [7.39, 5.84, 0.69], [4.97, 2.17, 8.09], [4.41, 8.6, 6.88], [7.91, 9.74, 8.52], [3.34, 0.49, 7.09], [1.72, 3.33, 5.42], [4.48, 2.14, 5.7], [6.33, 8.03, 10.11], [8.31, 8.16, 0.92], [1.24, 0.99, 8.94], [2.71, 2.66, 7.51], [1.19, 7.22, 8.47], [9.06, 2.9, 2.6], [6.12, 5.7, 4.62], [0.07, 9.22, 7.85], [5.73, 3.88, 9.67], [1.99, 8.76, 5.98], [9.9, 4.77, 6.05], [1.82, 6.0, 5.03], [5.25, 6.33, 6.62], [1.21, 2.72, 3.15], [0.26, 7.77, 4.31], [0.35, 2.8, 7.53], [2.44, 7.58, 0.58], [1.03, 0.86, 6.46], [6.26, 5.95, 8.73], [7.83, 5.79, 6.88], [7.55, 0.68, 0.55], [3.97, 0.39, 2.39], [2.64, 9.03, 8.62], [1.77, 6.74, 2.75], [9.32, 6.56, 2.45], [2.4, 2.12, 1.04]], "Fe": [[3.47, 0.92, 9.49], [8.37, 8.62, 3.49], [7.98, 4.37, 8.95], [1.59, 4.71, 1.66], [1.74, 4.87, 7.27], [7.19, 1.85, 8.61], [6.44, 7.01, 2.63], [6.27, 8.23, 4.93], [7.77, 4.81, 2.78], [6.33, 9.53, 2.02], [8.84, 0.63, 6.3], [2.06, 9.93, 0.89], [4.1, 4.72, 8.2], [4.83, 6.12, 0.6], [3.81, 4.61, 5.53], [8.33, 8.4, 6.23], [0.14, 6.69, 0.37], [3.92, 7.27, 4.68], [6.14, 3.92, 6.83], [7.48, 3.13, 0.8], [3.66, 2.78, 3.1], [8.62, 7.35, 8.74], [5.48, 9.98, 8.83], [2.36, 9.0, 3.42], [6.08, 0.22, 6.57]]}}, "density": {"method": "The volume that VASP's r²SCAN gave after the learned potential's quench.", "known_error": "Against 31 measured amorphous metals it was 3% high on average, and its root-mean-square error in a change was 9%.", "g_per_cm3": 8.28}}